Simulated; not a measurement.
{"formula": "CuPtF6", "space_group": "Cc", "property": "effective masses", "method": {"name": "r²SCAN without spin–orbit coupling or phonons, as the bare bands' conductivity masses, averaged over each edge's carriers at 300 K", "program": "The DFT code and BoltzTraP2 26.3.1"}, "notes": ["A carrier's mass is the harmonic mean over directions.", "The distance to the next band is the least at one k-point, among the states within 0.1 eV of the edge.", "A density-of-states mass is that of one band with both spins which would hold as many carriers.", "Spin–orbit coupling on its heavy atoms can change the masses markedly.", "The moments are held in their order, which a real crystal may have lost at 300 K. Another order, even of nearly the same energy, can halve or double a heavy mass.", "Values are capped at 50 mₑ. A heavier mass is only rough, and the interpolation's noise can make it far too light.", "Coordinates of k are in the reciprocal axes of the conventional cell.", "The remaining notes are on the crystal's structure and ground state.", "r²SCAN can choose the wrong magnetic order, or give one to a crystal that really has none."], "caution": "Some of these results are doubtful; see the notes after them.", "values": {"electron_mass_mₑ": 12, "electron_masses_by_direction_mₑ": {"at 16° from [101]": 6.7, "along b": 18, "at 18° from [10−1]": 20}, "electron_density_of_states_mass_mₑ": 11, "effective_density_of_conduction_states_at_300_K_per_cm3": 9.2e+20, "conduction_bottom_at": "near k = (0.32, 0, 0.29)", "distance_to_the_next_conduction_band_of_its_spin_eV": 0.0, "distance_to_the_conduction_bottom_of_the_other_spin_eV": 1.23, "hole_mass_mₑ": 31, "hole_masses_by_direction_mₑ": {"at 20° from [10−1]": 24, "along b": 27, "at 15° from [101]": "over 50"}, "hole_density_of_states_mass_mₑ": 14, "effective_density_of_valence_states_at_300_K_per_cm3": 1.3e+21, "valence_top_at": "near k = (0.26, 0, −0.2)", "distance_to_the_next_valence_band_of_its_spin_eV": 0.0, "distance_to_the_valence_top_of_the_other_spin_eV": 0.42}, "structure": {"cell": {"a": 4.86, "b": 8.463, "c": 9.296, "beta": 90.16}, "sites": [["Cu", "4a", 0, 0.1677, 0], ["Pt", "4a", 0.0138, 0.4823, 0.7496], ["F", "4a", 0.1714, 0.3164, 0.8745], ["F", "4a", 0.1799, 0.355, 0.3713], ["F", "4a", 0.1938, 0.012, 0.3707], ["F", "4a", 0.3429, 0.1747, 0.1251], ["F", "4a", 0.3452, 0.4833, 0.6263], ["F", "4a", 0.3617, 0.1461, 0.6293]], "relaxed_in": "r²SCAN", "starting_structure": "a calculated one from the Alexandria database"}, "ground_state": {"method": "r²SCAN", "program": "dft", "energy_above_hull_meV_per_atom": 0, "magnetic_order": "ferromagnetic", "kind_of_order_is_decided_in_this_method": false}, "notes_on_the_results": {"notes": ["Holes, whose edge lies at a point near k = (0.26, 0, −0.2): 24.4 mₑ at 20° from [10−1], 26.8 along b and 55 at 15° from [101], with a harmonic mean of 31.1. Their density-of-states mass, that of one band with both spins which would hold as many carriers as all their valleys do, is 14.1 mₑ. At the edge's own wavevector, the next band of its spin lies 0.09 eV lower. Among the states within 0.1 eV of the edge, that vertical distance falls to zero. The other spin's edge lies about 0.42 eV lower.", "HSE06 puts the valence top near k = (0.23, 0.02, 0.49), so the holes' masses may differ from these.", "The gap of these bands, 0.92 eV, is well under HSE06's, 3.62, but HSE06 can overstate the gaps of such compounds, so either may be the nearer.", "The remaining notes are on the crystal's structure and ground state.", "The crystal's relaxation began in space group P-31c with 16 atoms in the primitive cell, and didn't keep that symmetry.", "Without a U, the gap in r²SCAN of a compound with moments on an open d shell can be several times too narrow."], "on_the_method": {"known_error": "We have no test on magnets or on bands as narrow as its electrons' and holes', whose masses depend strongly on the functional, and whose real carriers often hop as small polarons."}}, "run_times": {"this_property": ["r²SCAN single point with band energies, 6 runs (16 atoms, 240 k-points, spin-polarised): from 20 s (bands at 9 k-points) to 76 s (bands at 320 k-points) on 16 vCPUs (AMD EPYC), summing to 4.8 min.", "BoltzTraP2, band interpolation and Boltzmann transport (16 atoms, 6 bands, 361 irreducible k-points): 7 s on 4 vCPUs (AMD EPYC).", "Together these used 77 vCPU-minutes."]}}